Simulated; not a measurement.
{"formula": "C15H19ClN2OS", "space_group": "P-1", "property": "Bader charges", "method": {"name": "r²SCAN+rVV10, with Bader's analysis of the density", "program": "our DFT code", "known_error": "In our tests on over 100 crystals, our DFT code's and VASP's mean charges of an element differed by 0.01 e in the median, and by about 0.3 e at most, in perchlorates, where our DFT code's match a calculation with all the electrons."}, "notes": ["Sites are numbered by element in the order of the structure's list, and are given only where an element's atoms differ by 0.05 e or more.", "A Bader charge is not an oxidation state: in a salt it's usually smaller, and in an alloy it also counts how the atoms share the space.", "Our own script averages the atoms' charges, and gives any maximum of the density on a bond between two like atoms of a non-metal or metalloid to those atoms.", "The remaining notes are on the crystal's structure and ground state.", "In a crystal of molecules, the gap in r²SCAN+rVV10 was typically 35 to 45% narrower than by G₀W₀ in our tests."], "values": {"mean_charges_e": {"C": 0.2, "H": 0.06, "O": -1.21, "N": -1.27, "S": -0.07, "Cl": -0.25}, "charges_of_unlike_sites_e": {"C1": 0.01, "C2": 0.33, "C3": -0.02, "C4": -0.03, "C5": -0.02, "C6": 0.03, "C7": 0.02, "C8": 1.48, "C9": 0.02, "C10": 0.02, "C11": 0.03, "C12": 0.0, "C13": 0.34, "C14": 0.77, "C15": 0.02, "H1": 0.08, "H2": -0.01, "H3": -0.01, "H4": 0.08, "H5": 0.02, "H6": 0.07, "H7": 0.08, "H8": 0.04, "H9": 0.0, "H10": 0.02, "H11": 0.47, "H12": 0.08, "H13": 0.01, "H14": 0.11, "H15": 0.0, "H16": 0.03, "H17": -0.02, "H18": -0.01, "H19": 0.05}, "mean_basin_volumes_Å3": {"C": 8.9, "H": 6.3, "O": 18.8, "N": 11.7, "S": 30.4, "Cl": 31.9}}, "structure": {"cell": {"a": 4.786, "b": 11.247, "c": 14.868, "alpha": 69.95, "beta": 84.02, "gamma": 80.98}, "sites": [["C", "2i", 0.0119, 0.0498, 0.3551], ["C", "2i", 0.0533, 0.6051, 0.0804], ["C", "2i", 0.0688, 0.1277, 0.1823], ["C", "2i", 0.1225, 0.9514, 0.8227], ["C", "2i", 0.1307, 0.1294, 0.2715], ["C", "2i", 0.1739, 0.0298, 0.6517], ["C", "2i", 0.1713, 0.3945, 0.7088], ["C", "2i", 0.2063, 0.2118, 0.0945], ["C", "2i", 0.2464, 0.03, 0.7396], ["C", "2i", 0.2684, 0.6096, 0.5944], ["C", "2i", 0.2949, 0.4671, 0.6099], ["C", "2i", 0.2853, 0.5614, 0.7731], ["C", "2i", 0.3166, 0.4191, 0.7864], ["C", "2i", 0.3486, 0.2277, 0.9274], ["C", "2i", 0.4068, 0.6339, 0.6735], ["H", "2i", 0.0216, 0.5351, 0.0484], ["H", "2i", 0.0564, 0.5741, 0.286], ["H", "2i", 0.0438, 0.6489, 0.5944], ["H", "2i", 0.0649, 0.0495, 0.4242], ["H", "2i", 0.0617, 0.5987, 0.7802], ["H", "2i", 0.1581, 0.681, 0.0286], ["H", "2i", 0.1784, 0.9514, 0.8916], ["H", "2i", 0.1891, 0.5575, 0.1402], ["H", "2i", 0.1904, 0.4496, 0.5544], ["H", "2i", 0.1968, 0.292, 0.7211], ["H", "2i", 0.2789, 0.0657, 0.0383], ["H", "2i", 0.2772, 0.1921, 0.2745], ["H", "2i", 0.3622, 0.6603, 0.5241], ["H", "2i", 0.3974, 0.09, 0.7438], ["H", "2i", 0.3781, 0.736, 0.6632], ["H", "2i", 0.392, 0.5773, 0.8289], ["H", "2i", 0.3643, 0.3958, 0.3314], ["H", "2i", 0.5194, 0.4295, 0.6036], ["H", "2i", 0.459, 0.6166, 0.2195], ["O", "2i", 0.2791, 0.3135, 0.0891], ["N", "2i", 0.2148, 0.3431, 0.8828], ["N", "2i", 0.245, 0.1635, 0.0194], ["S", "2i", 0.3728, 0.8463, 0.1213], ["Cl", "2i", 0.3223, 0.1321, 0.5478]], "relaxed_in": "r²SCAN+rVV10", "starting_structure": "a measured one from the Crystallography Open Database"}, "ground_state": {"method": "r²SCAN+rVV10", "program": "our DFT code", "energy_above_hull_meV_per_atom": 174, "magnetic_order": "none"}, "notes_on_the_results": {"notes": ["The basins leave out 3% of the cell, where the density is under 0.001 electrons per bohr³.", "The remaining notes are on the crystal's structure and ground state.", "Its volume ends 7% smaller than in the measured structure from which it began. The calculation leaves out thermal and zero-point expansion."]}, "run_times": {"this_property": ["Our DFT code, r²SCAN+rVV10 single point with Bader charges (78 atoms, 60 k-points): 34 s on 16 vCPUs (AMD EPYC)."]}}